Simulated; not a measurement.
{"material": "amorphous Y₀.₉Ge₀.₁O₁.₅₅ on GaN", "family": "amorphous insulators on GaN and silicon carbide", "design": {"channel": "GaN", "host": "Y", "guest": "Ge", "share": 0.1, "nitrogen": 0}, "what": "one periodic stack of amorphous Y₀.₉Ge₀.₁O₁.₅₅ and GaN(0001), with two interfaces", "formula": "Ga120Y36Ge4H18N120O71", "method": "Quenched from the melt with the learned potential PET-MAD, and partly relaxed in r²SCAN with the channel's inner planes held. The barriers use this stack's line-up, HSE06 edges for the channel, and dielectric-dependent PBE0 edges for the vibrating glass. The channel is two mirrored halves, whose backs are capped with hydrogen and face each other across a gap.", "check_against_measurements": {"summary": "Barriers for holes were compared with 18 photoemission values from three groups, mostly of simple oxides on GaN. A change of insulator within one group's values was 0.63 eV off, against 1.03 eV for predicting no change, but among the metal oxides alone it was hardly better than predicting no change. Barriers for electrons failed the same check (1.6 eV off, no better than no change), and oxynitrides, the interface's own dipole and the other properties are unchecked.", "properties": {"barrier for holes": {"bar": "missed, with an error in a change of 0.63 eV, where 0.5 was allowed and predicting no change gives 1.03", "least_change_taken_as_resolved": "0.65 eV"}}, "failed": {"barrier for electrons": "an error in a change of 1.63 eV, against a bar of 0.50 and 1.60 for predicting no change"}}, "known_limit": "Against 12 measured cases on GaN and SiC, ten of this method's conduction edges were within about 0.8 eV, as often high as low. MgO's was about 3 eV too low, and that of an oxide of Al and Ti 1.5 eV too high. So a change in the barrier for electrons between insulators was no better than predicting none.", "caveats": ["By our own rule, a cell is partly crystallised if its cations' strongest Bragg peak is over half a perfect crystal's. Glassy ones have 0.15 to 0.4 of it, and some lie between.", "The hybrid's gaps of these glasses can miss those of real films by about 2 eV either way. Silica's is 9.9 eV against a measured 8.9 (Afanas'ev and Stesmans, 2000), and MgO's barriers on GaN are 2.3 eV for holes and 0.1 for electrons, against a measured 1.2 and 2.8 (Supardan and colleagues, 2019)."], "quench_ps": 13.8, "partly_crystallised": false, "strongest_bragg_peak_of_the_cations": 0.334, "barriers_ev": {"electrons": 1.089, "holes": 1.425}, "r2scan_gap_at_one_k_point_ev": 2.381, "largest_force_left_ev_angstrom": 0.197, "structure_from_learned_potential": {"lattice_angstrom": [[9.567, 5.524, 0.0], [-9.567, 5.524, 0.0], [0.0, 0.0, 45.711]], "sites_fractional": [["Ga", 0.9948, 0.4974, 0.615], ["Ga", 0.1674, 0.8418, 0.6139], ["Ga", 1.0, 0.0039, 0.6051], ["Ga", 0.1664, 0.3399, 0.6135], ["Ga", 0.3228, 0.6667, 0.6146], ["Ga", 0.3355, 0.1761, 0.6144], ["Ga", 0.507, 0.5074, 0.6154], ["Ga", 0.6549, 0.8295, 0.6136], ["Ga", 0.4915, 0.9986, 0.6152], ["Ga", 0.6662, 0.3423, 0.6164], ["Ga", 0.8355, 0.6758, 0.6152], ["Ga", 0.8277, 0.1654, 0.6141], ["N", 0.1577, 0.6687, 0.5998], ["N", 0.3323, 0.0075, 0.5998], ["N", 0.1665, 0.1723, 0.5993], ["N", 0.3365, 0.5052, 0.6006], ["N", 0.4917, 0.8344, 0.5996], ["N", 0.5018, 0.3394, 0.6], ["N", 0.6687, 0.6715, 0.5996], ["N", 0.8285, 0.9986, 0.6], ["N", 0.6616, 0.1693, 0.6016], ["N", 0.832, 0.5055, 0.6009], ["N", 0.0003, 0.8375, 0.5986], ["N", 0.9955, 0.3317, 0.5998], ["Ga", 0.1654, 0.6663, 0.5574], ["Ga", 0.3337, 0.001, 0.5573], ["Ga", 0.1692, 0.1695, 0.556], ["Ga", 0.3352, 0.5016, 0.5577], ["Ga", 0.498, 0.8334, 0.5572], ["Ga", 0.5013, 0.3347, 0.5575], ["Ga", 0.667, 0.6667, 0.5573], ["Ga", 0.8305, 0.9995, 0.5562], ["Ga", 0.6652, 0.1674, 0.5581], ["Ga", 0.833, 0.5004, 0.558], ["Ga", 0.0, 0.8312, 0.556], ["Ga", 0.9994, 0.3334, 0.5572], ["N", 0.0, 0.5, 0.543], ["N", 0.1667, 0.8333, 0.543], ["N", 0.0, 0.0, 0.543], ["N", 0.1667, 0.3333, 0.543], ["N", 0.3333, 0.6667, 0.543], ["N", 0.3333, 0.1667, 0.543], ["N", 0.5, 0.5, 0.543], ["N", 0.6667, 0.8333, 0.543], ["N", 0.5, 0.0, 0.543], ["N", 0.6667, 0.3333, 0.543], ["N", 0.8333, 0.6667, 0.543], ["N", 0.8333, 0.1667, 0.543], ["Ga", 0.0, 0.5, 0.5002], ["Ga", 0.1667, 0.8333, 0.5002], ["Ga", 0.0, 0.0, 0.5002], ["Ga", 0.1667, 0.3333, 0.5002], ["Ga", 0.3333, 0.6667, 0.5002], ["Ga", 0.3333, 0.1667, 0.5002], ["Ga", 0.5, 0.5, 0.5002], ["Ga", 0.6667, 0.8333, 0.5002], ["Ga", 0.5, 0.0, 0.5002], ["Ga", 0.6667, 0.3333, 0.5002], ["Ga", 0.8333, 0.6667, 0.5002], ["Ga", 0.8333, 0.1667, 0.5002], ["N", 0.1667, 0.6667, 0.4862], ["N", 0.3333, 1.0, 0.4862], ["N", 0.1667, 0.1667, 0.4862], ["N", 0.3333, 0.5, 0.4862], ["N", 0.5, 0.8333, 0.4862], ["N", 0.5, 0.3333, 0.4862], ["N", 0.6667, 0.6667, 0.4862], ["N", 0.8333, 1.0, 0.4862], ["N", 0.6667, 0.1667, 0.4862], ["N", 0.8333, 0.5, 0.4862], ["N", 0.0, 0.8333, 0.4862], ["N", 1.0, 0.3333, 0.4862], ["Ga", 0.1667, 0.6667, 0.4433], ["Ga", 0.3333, 1.0, 0.4433], ["Ga", 0.1667, 0.1667, 0.4433], ["Ga", 0.3333, 0.5, 0.4433], ["Ga", 0.5, 0.8333, 0.4433], ["Ga", 0.5, 0.3333, 0.4433], ["Ga", 0.6667, 0.6667, 0.4433], ["Ga", 0.8333, 1.0, 0.4433], ["Ga", 0.6667, 0.1667, 0.4433], ["Ga", 0.8333, 0.5, 0.4433], ["Ga", 0.0, 0.8333, 0.4433], ["Ga", 1.0, 0.3333, 0.4433], ["N", 0.0, 0.5, 0.4293], ["N", 0.1667, 0.8333, 0.4293], ["N", 0.0, 0.0, 0.4293], ["N", 0.1667, 0.3333, 0.4293], ["N", 0.3333, 0.6667, 0.4293], ["N", 0.3333, 0.1667, 0.4293], ["N", 0.5, 0.5, 0.4293], ["N", 0.6667, 0.8333, 0.4293], ["N", 0.5, 0.0, 0.4293], ["N", 0.6667, 0.3333, 0.4293], ["N", 0.8333, 0.6667, 0.4293], ["N", 0.8333, 0.1667, 0.4293], ["Ga", 0.0, 0.5, 0.3865], ["Ga", 0.1667, 0.8333, 0.3865], ["Ga", 0.0, 0.0, 0.3865], ["Ga", 0.1667, 0.3333, 0.3865], ["Ga", 0.3333, 0.6667, 0.3865], ["Ga", 0.3333, 0.1667, 0.3865], ["Ga", 0.5, 0.5, 0.3865], ["Ga", 0.6667, 0.8333, 0.3865], ["Ga", 0.5, 0.0, 0.3865], ["Ga", 0.6667, 0.3333, 0.3865], ["Ga", 0.8333, 0.6667, 0.3865], ["Ga", 0.8333, 0.1667, 0.3865], ["N", 0.1667, 0.6667, 0.3725], ["N", 0.3333, 1.0, 0.3725], ["N", 0.1667, 0.1667, 0.3725], ["N", 0.3333, 0.5, 0.3725], ["N", 0.5, 0.8333, 0.3725], ["N", 0.5, 0.3333, 0.3725], ["N", 0.6667, 0.6667, 0.3725], ["N", 0.8333, 1.0, 0.3725], ["N", 0.6667, 0.1667, 0.3725], ["N", 0.8333, 0.5, 0.3725], ["N", 0.0, 0.8333, 0.3725], ["N", 1.0, 0.3333, 0.3725], ["H", 0.3333, 1.0, 0.3502], ["H", 0.1667, 0.1667, 0.3502], ["H", 0.3333, 0.5, 0.3502], ["H", 0.5, 0.8333, 0.3502], ["H", 0.6667, 0.6667, 0.3502], ["H", 0.6667, 0.1667, 0.3502], ["H", 0.8333, 0.5, 0.3502], ["H", 0.0, 0.8333, 0.3502], ["H", 1.0, 0.3333, 0.3502], ["Ga", 0.9942, 0.4917, 0.0004], ["Ga", 0.1705, 0.8255, 0.999], ["Ga", 0.0031, 0.999, 0.9997], ["Ga", 0.1712, 0.3364, 0.9979], ["Ga", 0.3349, 0.6651, 0.9987], ["Ga", 0.3322, 0.1636, 0.0015], ["Ga", 0.5067, 0.4991, 0.002], ["Ga", 0.6671, 0.8326, 0.9996], ["Ga", 0.5019, 0.0019, 0.9999], ["Ga", 0.6671, 0.3313, 0.0019], ["Ga", 0.8373, 0.6677, 0.0023], ["Ga", 0.8413, 0.1637, 0.9995], ["N", 0.1659, 0.658, 0.0139], ["N", 0.3326, 0.9956, 0.0141], ["N", 0.1658, 0.1676, 0.0138], ["N", 0.3389, 0.5008, 0.0133], ["N", 0.4996, 0.8328, 0.0135], ["N", 0.5004, 0.3301, 0.0151], ["N", 0.6702, 0.6687, 0.0147], ["N", 0.8355, 0.9958, 0.0141], ["N", 0.6726, 0.1664, 0.0135], ["N", 0.8323, 0.4987, 0.0152], ["N", 0.006, 0.8336, 0.0136], ["N", 0.0043, 0.3308, 0.0141], ["Ga", 0.1669, 0.6655, 0.0564], ["Ga", 0.333, 0.9989, 0.0567], ["Ga", 0.1662, 0.1673, 0.0565], ["Ga", 0.3334, 0.5, 0.0563], ["Ga", 0.4997, 0.8329, 0.0563], ["Ga", 0.5002, 0.3329, 0.0575], ["Ga", 0.6674, 0.6677, 0.0572], ["Ga", 0.8338, 0.9995, 0.0566], ["Ga", 0.6678, 0.1663, 0.0566], ["Ga", 0.8339, 0.4999, 0.0575], ["Ga", 0.0017, 0.8342, 0.0566], ["Ga", 0.0011, 0.3328, 0.0565], ["N", 0.0, 0.5, 0.0708], ["N", 0.1667, 0.8333, 0.0708], ["N", 0.0, 0.0, 0.0708], ["N", 0.1667, 0.3333, 0.0708], ["N", 0.3333, 0.6667, 0.0708], ["N", 0.3333, 0.1667, 0.0708], ["N", 0.5, 0.5, 0.0708], ["N", 0.6667, 0.8333, 0.0708], ["N", 0.5, 0.0, 0.0708], ["N", 0.6667, 0.3333, 0.0708], ["N", 0.8333, 0.6667, 0.0708], ["N", 0.8333, 0.1667, 0.0708], ["Ga", 0.0, 0.5, 0.1136], ["Ga", 0.1667, 0.8333, 0.1136], ["Ga", 0.0, 0.0, 0.1136], ["Ga", 0.1667, 0.3333, 0.1136], ["Ga", 0.3333, 0.6667, 0.1136], ["Ga", 0.3333, 0.1667, 0.1136], ["Ga", 0.5, 0.5, 0.1136], ["Ga", 0.6667, 0.8333, 0.1136], ["Ga", 0.5, 0.0, 0.1136], ["Ga", 0.6667, 0.3333, 0.1136], ["Ga", 0.8333, 0.6667, 0.1136], ["Ga", 0.8333, 0.1667, 0.1136], ["N", 0.1667, 0.6667, 0.1276], ["N", 0.3333, 1.0, 0.1276], ["N", 0.1667, 0.1667, 0.1276], ["N", 0.3333, 0.5, 0.1276], ["N", 0.5, 0.8333, 0.1276], ["N", 0.5, 0.3333, 0.1276], ["N", 0.6667, 0.6667, 0.1276], ["N", 0.8333, 1.0, 0.1276], ["N", 0.6667, 0.1667, 0.1276], ["N", 0.8333, 0.5, 0.1276], ["N", 0.0, 0.8333, 0.1276], ["N", 1.0, 0.3333, 0.1276], ["Ga", 0.1667, 0.6667, 0.1704], ["Ga", 0.3333, 1.0, 0.1704], ["Ga", 0.1667, 0.1667, 0.1704], ["Ga", 0.3333, 0.5, 0.1704], ["Ga", 0.5, 0.8333, 0.1704], ["Ga", 0.5, 0.3333, 0.1704], ["Ga", 0.6667, 0.6667, 0.1704], ["Ga", 0.8333, 1.0, 0.1704], ["Ga", 0.6667, 0.1667, 0.1704], ["Ga", 0.8333, 0.5, 0.1704], ["Ga", 0.0, 0.8333, 0.1704], ["Ga", 1.0, 0.3333, 0.1704], ["N", 0.0, 0.5, 0.1845], ["N", 0.1667, 0.8333, 0.1845], ["N", 0.0, 0.0, 0.1845], ["N", 0.1667, 0.3333, 0.1845], ["N", 0.3333, 0.6667, 0.1845], ["N", 0.3333, 0.1667, 0.1845], ["N", 0.5, 0.5, 0.1845], ["N", 0.6667, 0.8333, 0.1845], ["N", 0.5, 0.0, 0.1845], ["N", 0.6667, 0.3333, 0.1845], ["N", 0.8333, 0.6667, 0.1845], ["N", 0.8333, 0.1667, 0.1845], ["Ga", 0.0, 0.5, 0.2273], ["Ga", 0.1667, 0.8333, 0.2273], ["Ga", 0.0, 0.0, 0.2273], ["Ga", 0.1667, 0.3333, 0.2273], ["Ga", 0.3333, 0.6667, 0.2273], ["Ga", 0.3333, 0.1667, 0.2273], ["Ga", 0.5, 0.5, 0.2273], ["Ga", 0.6667, 0.8333, 0.2273], ["Ga", 0.5, 0.0, 0.2273], ["Ga", 0.6667, 0.3333, 0.2273], ["Ga", 0.8333, 0.6667, 0.2273], ["Ga", 0.8333, 0.1667, 0.2273], ["N", 0.1667, 0.6667, 0.2413], ["N", 0.3333, 1.0, 0.2413], ["N", 0.1667, 0.1667, 0.2413], ["N", 0.3333, 0.5, 0.2413], ["N", 0.5, 0.8333, 0.2413], ["N", 0.5, 0.3333, 0.2413], ["N", 0.6667, 0.6667, 0.2413], ["N", 0.8333, 1.0, 0.2413], ["N", 0.6667, 0.1667, 0.2413], ["N", 0.8333, 0.5, 0.2413], ["N", 0.0, 0.8333, 0.2413], ["N", 1.0, 0.3333, 0.2413], ["H", 0.3333, 1.0, 0.2636], ["H", 0.1667, 0.1667, 0.2636], ["H", 0.3333, 0.5, 0.2636], ["H", 0.5, 0.8333, 0.2636], ["H", 0.6667, 0.6667, 0.2636], ["H", 0.6667, 0.1667, 0.2636], ["H", 0.8333, 0.5, 0.2636], ["H", 0.0, 0.8333, 0.2636], ["H", 1.0, 0.3333, 0.2636], ["O", 0.9834, 0.4744, 0.6551], ["O", 0.6635, 0.8413, 0.9594], ["Y", 0.9405, 0.7981, 0.7461], ["Y", 0.394, 0.5164, 0.9308], ["Y", 0.2846, 0.0405, 0.684], ["O", 0.7182, 0.513, 0.909], ["Y", 0.9875, 0.2971, 0.6803], ["O", 0.0077, 0.9921, 0.9582], ["Y", 0.1003, 0.3598, 0.8719], ["Ge", 0.6924, 0.5073, 0.9463], ["Y", 0.0613, 0.6541, 0.8067], ["Y", 0.2617, 0.583, 0.7402], ["O", 0.6969, 0.5239, 0.85], ["O", 0.3331, 0.2045, 0.6537], ["O", 0.2524, 0.7414, 0.7107], ["O", 0.4705, 0.0887, 0.7148], ["O", 0.0933, 0.8562, 0.7839], ["Y", 0.0986, 0.1717, 0.7353], ["O", 0.9153, 0.5801, 0.7115], ["O", 0.2932, 0.7717, 0.8369], ["O", 0.9931, 0.7284, 0.8441], ["O", 0.3767, 0.3253, 0.9092], ["O", 0.22, 0.6957, 0.775], ["O", 0.522, 0.7037, 0.9039], ["Y", 0.3935, 0.6703, 0.8659], ["O", 0.4053, 0.0709, 0.7747], ["O", 0.3048, 0.2372, 0.7135], ["O", 0.205, 0.0019, 0.9103], ["O", 1.0, 0.1086, 0.6936], ["O", 0.6727, 0.354, 0.6574], ["O", 0.4139, 0.9185, 0.8937], ["O", 0.3255, 0.1638, 0.9621], ["O", 0.8616, 0.5729, 0.7736], ["O", 0.2382, 0.5287, 0.9006], ["Ge", 0.6819, 0.5201, 0.7719], ["O", 0.2, 0.3577, 0.9576], ["O", 0.4702, 0.8316, 0.7508], ["Ge", 0.9965, 0.9996, 0.8699], ["O", 0.8584, 0.7112, 0.6549], ["O", 0.7945, 0.2319, 0.7133], ["O", 0.547, 0.5116, 0.9612], ["O", 0.319, 0.4533, 0.8496], ["O", 0.7043, 0.0476, 0.9087], ["O", 0.9537, 0.9949, 0.7626], ["Y", 0.4436, 0.7981, 0.799], ["O", 0.4686, 0.9913, 0.6563], ["Y", 0.2114, 0.8779, 0.8682], ["Y", 0.3441, 0.4114, 0.8046], ["O", 0.1629, 0.7875, 0.9595], ["O", 0.0708, 0.7008, 0.9004], ["Y", 0.8114, 0.9198, 0.6812], ["O", 0.3398, 0.663, 0.9574], ["O", 0.0179, 0.4758, 0.8417], ["O", 0.5052, 0.0189, 0.9597], ["O", 0.5398, 0.3927, 0.7932], ["O", 0.0918, 0.3782, 0.7252], ["O", 0.1514, 0.0357, 0.8513], ["Y", 0.3474, 0.3943, 0.6789], ["O", 0.9042, 0.8716, 0.897], ["O", 0.5366, 0.515, 0.6556], ["Y", 0.0254, 0.823, 0.9325], ["O", 0.1622, 0.8686, 0.6535], ["Y", 0.6461, 0.1682, 0.6772], ["Y", 0.8835, 0.4117, 0.7427], ["O", 0.239, 0.2229, 0.7774], ["Y", 0.0761, 0.0352, 0.803], ["Y", 0.5805, 0.1946, 0.8055], ["Y", 0.4472, 0.2478, 0.7475], ["Y", 0.6102, 0.0859, 0.8706], ["Y", 0.2715, 0.8856, 0.7498], ["O", 0.2856, 0.6667, 0.6535], ["O", 0.6078, 0.0167, 0.7948], ["Y", 0.4177, 0.1014, 0.9288], ["O", 0.9777, 0.4043, 0.7848], ["O", 0.9475, 0.3986, 0.9003], ["Y", 0.4521, 0.7966, 0.6816], ["O", 0.1329, 0.9248, 0.7209], ["O", 0.6066, 0.4854, 0.7362], ["Y", 0.7411, 0.7232, 0.8313], ["O", 0.6727, 0.2838, 0.7612], ["O", 0.4822, 0.1671, 0.8485], ["O", 0.7129, 0.6925, 0.7809], ["O", 0.5538, 0.7377, 0.8322], ["Y", 0.7258, 0.5546, 0.6846], ["O", 0.4022, 0.58, 0.7752], ["O", 0.7714, 0.2359, 0.8344], ["Y", 0.18, 0.1796, 0.9326], ["Y", 0.5927, 0.7191, 0.7393], ["Y", 0.8288, 0.9786, 0.9312], ["Y", 0.7945, 0.2732, 0.933], ["Y", 0.8927, 0.545, 0.8734], ["O", 0.4234, 0.6, 0.7083], ["Y", 0.1245, 0.5836, 0.933], ["O", 0.6573, 0.9252, 0.7102], ["O", 0.957, 0.456, 0.9612], ["O", 0.775, 0.7529, 0.7127], ["Y", 0.0877, 0.6747, 0.6775], ["O", 0.6295, 0.8234, 0.6529], ["O", 0.0487, 0.2502, 0.8251], ["Ge", 0.9396, 0.3209, 0.8184], ["O", 0.1691, 0.3484, 0.6534], ["O", 0.607, 0.2326, 0.9014], ["O", 0.8613, 0.1548, 0.9597], ["O", 0.664, 0.3446, 0.9604], ["Y", 0.5298, 0.3557, 0.8755], ["O", 0.0285, 0.1476, 0.8925], ["O", 0.8885, 0.947, 0.8384], ["Y", 0.6239, 0.0572, 0.7455], ["O", 0.8366, 0.6586, 0.9609], ["O", 0.8096, 0.1392, 0.6543], ["Y", 0.502, 0.8537, 0.9323]]}, "structure_after_r2scan": {"lattice_angstrom": [[9.567, 5.524, 0.0], [-9.567, 5.524, 0.0], [0.0, 0.0, 45.711]], "sites_fractional": [["Ga", 0.9979, 0.5029, 0.6161], ["Ga", 0.1686, 0.844, 0.6148], ["Ga", 0.9982, 0.001, 0.6056], ["Ga", 0.1592, 0.3329, 0.6131], ["Ga", 0.3271, 0.6579, 0.6141], ["Ga", 0.3349, 0.1761, 0.6145], ["Ga", 0.5042, 0.5034, 0.6147], ["Ga", 0.6561, 0.8285, 0.6145], ["Ga", 0.491, 0.9955, 0.6137], ["Ga", 0.6662, 0.341, 0.616], ["Ga", 0.8338, 0.6706, 0.6156], ["Ga", 0.8238, 0.1645, 0.6146], ["N", 0.1644, 0.6714, 0.6012], ["N", 0.3316, 0.0075, 0.5996], ["N", 0.1644, 0.1686, 0.599], ["N", 0.3321, 0.4945, 0.5994], ["N", 0.4923, 0.8301, 0.5993], ["N", 0.5021, 0.3377, 0.5997], ["N", 0.6684, 0.6698, 0.6], ["N", 0.828, 0.9989, 0.6005], ["N", 0.6597, 0.1678, 0.6009], ["N", 0.8329, 0.5039, 0.6008], ["N", 0.9983, 0.8339, 0.5991], ["N", 0.9916, 0.333, 0.6002], ["Ga", 0.1663, 0.6671, 0.5581], ["Ga", 0.3333, 0.0011, 0.5573], ["Ga", 0.1689, 0.169, 0.5561], ["Ga", 0.3342, 0.4996, 0.5572], ["Ga", 0.4984, 0.8327, 0.5572], ["Ga", 0.5011, 0.3344, 0.5575], ["Ga", 0.667, 0.6666, 0.5576], ["Ga", 0.8304, 0.9998, 0.5566], ["Ga", 0.665, 0.1675, 0.5579], ["Ga", 0.8332, 0.5, 0.558], ["Ga", 0.9996, 0.8308, 0.5563], ["Ga", 0.9986, 0.3339, 0.5575], ["N", 0.0, 0.5, 0.543], ["N", 0.1667, 0.8333, 0.543], ["N", 0.0, 0.0, 0.543], ["N", 0.1667, 0.3333, 0.543], ["N", 0.3333, 0.6667, 0.543], ["N", 0.3333, 0.1667, 0.543], ["N", 0.5, 0.5, 0.543], ["N", 0.6667, 0.8333, 0.543], ["N", 0.5, 0.0, 0.543], ["N", 0.6667, 0.3333, 0.543], ["N", 0.8333, 0.6667, 0.543], ["N", 0.8333, 0.1667, 0.543], ["Ga", 0.0, 0.5, 0.5002], ["Ga", 0.1667, 0.8333, 0.5002], ["Ga", 0.0, 0.0, 0.5002], ["Ga", 0.1667, 0.3333, 0.5002], ["Ga", 0.3333, 0.6667, 0.5002], ["Ga", 0.3333, 0.1667, 0.5002], ["Ga", 0.5, 0.5, 0.5002], ["Ga", 0.6667, 0.8333, 0.5002], ["Ga", 0.5, 0.0, 0.5002], ["Ga", 0.6667, 0.3333, 0.5002], ["Ga", 0.8333, 0.6667, 0.5002], ["Ga", 0.8333, 0.1667, 0.5002], ["N", 0.1667, 0.6667, 0.4862], ["N", 0.3333, 1.0, 0.4862], ["N", 0.1667, 0.1667, 0.4862], ["N", 0.3333, 0.5, 0.4862], ["N", 0.5, 0.8333, 0.4862], ["N", 0.5, 0.3333, 0.4862], ["N", 0.6667, 0.6667, 0.4862], ["N", 0.8333, 1.0, 0.4862], ["N", 0.6667, 0.1667, 0.4862], ["N", 0.8333, 0.5, 0.4862], ["N", 0.0, 0.8333, 0.4862], ["N", 1.0, 0.3333, 0.4862], ["Ga", 0.1667, 0.6667, 0.4433], ["Ga", 0.3333, 1.0, 0.4433], ["Ga", 0.1667, 0.1667, 0.4433], ["Ga", 0.3333, 0.5, 0.4433], ["Ga", 0.5, 0.8333, 0.4433], ["Ga", 0.5, 0.3333, 0.4433], ["Ga", 0.6667, 0.6667, 0.4433], ["Ga", 0.8333, 1.0, 0.4433], ["Ga", 0.6667, 0.1667, 0.4433], ["Ga", 0.8333, 0.5, 0.4433], ["Ga", 0.0, 0.8333, 0.4433], ["Ga", 1.0, 0.3333, 0.4433], ["N", 0.0, 0.5, 0.4293], ["N", 0.1667, 0.8333, 0.4293], ["N", 0.0, 0.0, 0.4293], ["N", 0.1667, 0.3333, 0.4293], ["N", 0.3333, 0.6667, 0.4293], ["N", 0.3333, 0.1667, 0.4293], ["N", 0.5, 0.5, 0.4293], ["N", 0.6667, 0.8333, 0.4293], ["N", 0.5, 0.0, 0.4293], ["N", 0.6667, 0.3333, 0.4293], ["N", 0.8333, 0.6667, 0.4293], ["N", 0.8333, 0.1667, 0.4293], ["Ga", 0.0, 0.5, 0.3865], ["Ga", 0.1667, 0.8333, 0.3865], ["Ga", 0.0, 0.0, 0.3865], ["Ga", 0.1667, 0.3333, 0.3865], ["Ga", 0.3333, 0.6667, 0.3865], ["Ga", 0.3333, 0.1667, 0.3865], ["Ga", 0.5, 0.5, 0.3865], ["Ga", 0.6667, 0.8333, 0.3865], ["Ga", 0.5, 0.0, 0.3865], ["Ga", 0.6667, 0.3333, 0.3865], ["Ga", 0.8333, 0.6667, 0.3865], ["Ga", 0.8333, 0.1667, 0.3865], ["N", 0.1667, 0.6667, 0.3725], ["N", 0.3333, 1.0, 0.3725], ["N", 0.1667, 0.1667, 0.3725], ["N", 0.3333, 0.5, 0.3725], ["N", 0.5, 0.8333, 0.3725], ["N", 0.5, 0.3333, 0.3725], ["N", 0.6667, 0.6667, 0.3725], ["N", 0.8333, 1.0, 0.3725], ["N", 0.6667, 0.1667, 0.3725], ["N", 0.8333, 0.5, 0.3725], ["N", 0.0, 0.8333, 0.3725], ["N", 1.0, 0.3333, 0.3725], ["H", 0.3333, 1.0, 0.3502], ["H", 0.1667, 0.1667, 0.3502], ["H", 0.3333, 0.5, 0.3502], ["H", 0.5, 0.8333, 0.3502], ["H", 0.6667, 0.6667, 0.3502], ["H", 0.6667, 0.1667, 0.3502], ["H", 0.8333, 0.5, 0.3502], ["H", 0.0, 0.8333, 0.3502], ["H", 1.0, 0.3333, 0.3502], ["Ga", 0.9941, 0.4918, 0.9995], ["Ga", 0.1731, 0.8299, 0.9982], ["Ga", 0.0044, 0.0002, 0.9994], ["Ga", 0.1711, 0.3349, 0.9977], ["Ga", 0.3354, 0.6653, 0.9985], ["Ga", 0.3343, 0.1656, 0.0002], ["Ga", 0.5058, 0.4998, 0.0016], ["Ga", 0.6696, 0.833, 0.9991], ["Ga", 0.5045, 0.0002, 0.0005], ["Ga", 0.6676, 0.3319, 0.003], ["Ga", 0.8373, 0.667, 0.0024], ["Ga", 0.8405, 0.1658, 0.9996], ["N", 0.1663, 0.6608, 0.0128], ["N", 0.3354, 0.9981, 0.0138], ["N", 0.168, 0.1675, 0.0135], ["N", 0.3384, 0.5008, 0.0131], ["N", 0.5015, 0.831, 0.0135], ["N", 0.5001, 0.3314, 0.015], ["N", 0.6706, 0.6683, 0.0145], ["N", 0.8369, 0.9976, 0.0138], ["N", 0.6726, 0.1668, 0.014], ["N", 0.8342, 0.4995, 0.0154], ["N", 0.0067, 0.8338, 0.0131], ["N", 0.0053, 0.3323, 0.0139], ["Ga", 0.1667, 0.6658, 0.056], ["Ga", 0.3333, 0.9995, 0.0564], ["Ga", 0.1665, 0.1673, 0.0563], ["Ga", 0.3332, 0.5, 0.0562], ["Ga", 0.4999, 0.8325, 0.0563], ["Ga", 0.4994, 0.3328, 0.0574], ["Ga", 0.6671, 0.6675, 0.0571], ["Ga", 0.8338, 0.9997, 0.0564], ["Ga", 0.6677, 0.1662, 0.0569], ["Ga", 0.8342, 0.5002, 0.0576], ["Ga", 0.0018, 0.8342, 0.0564], ["Ga", 0.0012, 0.3332, 0.0564], ["N", 0.0, 0.5, 0.0708], ["N", 0.1667, 0.8333, 0.0708], ["N", 0.0, 0.0, 0.0708], ["N", 0.1667, 0.3333, 0.0708], ["N", 0.3333, 0.6667, 0.0708], ["N", 0.3333, 0.1667, 0.0708], ["N", 0.5, 0.5, 0.0708], ["N", 0.6667, 0.8333, 0.0708], ["N", 0.5, 0.0, 0.0708], ["N", 0.6667, 0.3333, 0.0708], ["N", 0.8333, 0.6667, 0.0708], ["N", 0.8333, 0.1667, 0.0708], ["Ga", 0.0, 0.5, 0.1136], ["Ga", 0.1667, 0.8333, 0.1136], ["Ga", 0.0, 0.0, 0.1136], ["Ga", 0.1667, 0.3333, 0.1136], ["Ga", 0.3333, 0.6667, 0.1136], ["Ga", 0.3333, 0.1667, 0.1136], ["Ga", 0.5, 0.5, 0.1136], ["Ga", 0.6667, 0.8333, 0.1136], ["Ga", 0.5, 0.0, 0.1136], ["Ga", 0.6667, 0.3333, 0.1136], ["Ga", 0.8333, 0.6667, 0.1136], ["Ga", 0.8333, 0.1667, 0.1136], ["N", 0.1667, 0.6667, 0.1276], ["N", 0.3333, 1.0, 0.1276], ["N", 0.1667, 0.1667, 0.1276], ["N", 0.3333, 0.5, 0.1276], ["N", 0.5, 0.8333, 0.1276], ["N", 0.5, 0.3333, 0.1276], ["N", 0.6667, 0.6667, 0.1276], ["N", 0.8333, 1.0, 0.1276], ["N", 0.6667, 0.1667, 0.1276], ["N", 0.8333, 0.5, 0.1276], ["N", 0.0, 0.8333, 0.1276], ["N", 1.0, 0.3333, 0.1276], ["Ga", 0.1667, 0.6667, 0.1704], ["Ga", 0.3333, 1.0, 0.1704], ["Ga", 0.1667, 0.1667, 0.1704], ["Ga", 0.3333, 0.5, 0.1704], ["Ga", 0.5, 0.8333, 0.1704], ["Ga", 0.5, 0.3333, 0.1704], ["Ga", 0.6667, 0.6667, 0.1704], ["Ga", 0.8333, 1.0, 0.1704], ["Ga", 0.6667, 0.1667, 0.1704], ["Ga", 0.8333, 0.5, 0.1704], ["Ga", 0.0, 0.8333, 0.1704], ["Ga", 1.0, 0.3333, 0.1704], ["N", 0.0, 0.5, 0.1845], ["N", 0.1667, 0.8333, 0.1845], ["N", 0.0, 0.0, 0.1845], ["N", 0.1667, 0.3333, 0.1845], ["N", 0.3333, 0.6667, 0.1845], ["N", 0.3333, 0.1667, 0.1845], ["N", 0.5, 0.5, 0.1845], ["N", 0.6667, 0.8333, 0.1845], ["N", 0.5, 0.0, 0.1845], ["N", 0.6667, 0.3333, 0.1845], ["N", 0.8333, 0.6667, 0.1845], ["N", 0.8333, 0.1667, 0.1845], ["Ga", 0.0, 0.5, 0.2273], ["Ga", 0.1667, 0.8333, 0.2273], ["Ga", 0.0, 0.0, 0.2273], ["Ga", 0.1667, 0.3333, 0.2273], ["Ga", 0.3333, 0.6667, 0.2273], ["Ga", 0.3333, 0.1667, 0.2273], ["Ga", 0.5, 0.5, 0.2273], ["Ga", 0.6667, 0.8333, 0.2273], ["Ga", 0.5, 0.0, 0.2273], ["Ga", 0.6667, 0.3333, 0.2273], ["Ga", 0.8333, 0.6667, 0.2273], ["Ga", 0.8333, 0.1667, 0.2273], ["N", 0.1667, 0.6667, 0.2413], ["N", 0.3333, 1.0, 0.2413], ["N", 0.1667, 0.1667, 0.2413], ["N", 0.3333, 0.5, 0.2413], ["N", 0.5, 0.8333, 0.2413], ["N", 0.5, 0.3333, 0.2413], ["N", 0.6667, 0.6667, 0.2413], ["N", 0.8333, 1.0, 0.2413], ["N", 0.6667, 0.1667, 0.2413], ["N", 0.8333, 0.5, 0.2413], ["N", 0.0, 0.8333, 0.2413], ["N", 1.0, 0.3333, 0.2413], ["H", 0.3333, 1.0, 0.2636], ["H", 0.1667, 0.1667, 0.2636], ["H", 0.3333, 0.5, 0.2636], ["H", 0.5, 0.8333, 0.2636], ["H", 0.6667, 0.6667, 0.2636], ["H", 0.6667, 0.1667, 0.2636], ["H", 0.8333, 0.5, 0.2636], ["H", 0.0, 0.8333, 0.2636], ["H", 1.0, 0.3333, 0.2636], ["O", 0.9983, 0.5023, 0.6564], ["O", 0.6733, 0.8395, 0.9588], ["Y", 0.9133, 0.7899, 0.7469], ["Y", 0.3802, 0.5089, 0.9296], ["Y", 0.2437, 0.0575, 0.686], ["O", 0.7086, 0.4924, 0.91], ["Y", 0.9685, 0.3086, 0.6794], ["O", 0.0093, 0.9952, 0.9581], ["Y", 0.071, 0.3485, 0.8707], ["Ge", 0.6858, 0.5028, 0.947], ["Y", 0.0455, 0.6635, 0.8074], ["Y", 0.2464, 0.5909, 0.7372], ["O", 0.6746, 0.508, 0.8515], ["O", 0.3305, 0.2135, 0.6534], ["O", 0.2375, 0.7395, 0.7071], ["O", 0.4326, 0.0931, 0.714], ["O", 0.0705, 0.8565, 0.7835], ["Y", 0.0633, 0.1985, 0.74], ["O", 0.8824, 0.5802, 0.7151], ["O", 0.2677, 0.7679, 0.8351], ["O", 0.977, 0.7279, 0.8454], ["O", 0.3562, 0.3314, 0.9044], ["O", 0.1837, 0.6815, 0.7725], ["O", 0.5066, 0.688, 0.9015], ["Y", 0.3658, 0.6647, 0.8658], ["O", 0.377, 0.0692, 0.7734], ["O", 0.2682, 0.2482, 0.7144], ["O", 0.1917, 0.9952, 0.9088], ["O", 0.9818, 0.123, 0.6978], ["O", 0.6702, 0.3542, 0.657], ["O", 0.3941, 0.8879, 0.8938], ["O", 0.3291, 0.1616, 0.9604], ["O", 0.845, 0.5538, 0.7776], ["O", 0.2186, 0.5199, 0.9006], ["Ge", 0.6648, 0.4977, 0.7718], ["O", 0.1975, 0.3475, 0.9576], ["O", 0.439, 0.832, 0.7504], ["Ge", 0.9698, 0.9901, 0.8694], ["O", 0.8573, 0.6892, 0.6557], ["O", 0.7634, 0.2302, 0.7136], ["O", 0.5386, 0.5084, 0.9603], ["O", 0.2661, 0.457, 0.8453], ["O", 0.694, 0.0377, 0.9079], ["O", 0.9341, 0.9939, 0.762], ["Y", 0.415, 0.7888, 0.798], ["O", 0.4668, 0.9776, 0.6538], ["Y", 0.1949, 0.8799, 0.8668], ["Y", 0.3404, 0.4292, 0.8046], ["O", 0.1777, 0.8145, 0.9576], ["O", 0.0567, 0.6968, 0.9002], ["Y", 0.7932, 0.9388, 0.6854], ["O", 0.3369, 0.662, 0.9571], ["O", 0.979, 0.4577, 0.8348], ["O", 0.5114, 0.0042, 0.9606], ["O", 0.5188, 0.391, 0.7953], ["O", 0.0624, 0.3956, 0.7244], ["O", 0.1244, 0.0291, 0.8505], ["Y", 0.3296, 0.4167, 0.6761], ["O", 0.892, 0.8676, 0.8983], ["O", 0.5272, 0.5113, 0.6549], ["Y", 0.0097, 0.8174, 0.9318], ["O", 0.161, 0.8814, 0.6539], ["Y", 0.6154, 0.1617, 0.6774], ["Y", 0.8646, 0.4051, 0.7435], ["O", 0.2148, 0.2339, 0.7792], ["Y", 0.0496, 0.037, 0.8029], ["Y", 0.5441, 0.1842, 0.8065], ["Y", 0.4119, 0.2504, 0.7476], ["Y", 0.5875, 0.0683, 0.871], ["Y", 0.2479, 0.8809, 0.7478], ["O", 0.3201, 0.6173, 0.6528], ["O", 0.5745, 0.0096, 0.7948], ["Y", 0.3849, 0.0458, 0.9316], ["O", 0.9101, 0.2947, 0.7793], ["O", 0.9217, 0.3878, 0.8975], ["Y", 0.4378, 0.7918, 0.6797], ["O", 0.0953, 0.8889, 0.7174], ["O", 0.5829, 0.4818, 0.737], ["Y", 0.7115, 0.7015, 0.8305], ["O", 0.643, 0.2947, 0.7621], ["O", 0.4485, 0.1394, 0.8506], ["O", 0.6986, 0.6764, 0.7801], ["O", 0.5164, 0.7056, 0.8294], ["Y", 0.7, 0.5523, 0.6855], ["O", 0.3848, 0.585, 0.7731], ["O", 0.7316, 0.2199, 0.8355], ["Y", 0.1819, 0.1762, 0.9303], ["Y", 0.573, 0.7143, 0.7406], ["Y", 0.837, 0.9953, 0.9315], ["Y", 0.7779, 0.2706, 0.9321], ["Y", 0.8767, 0.5377, 0.8722], ["O", 0.4138, 0.6013, 0.7087], ["Y", 0.1254, 0.5944, 0.9323], ["O", 0.6274, 0.9283, 0.7111], ["O", 0.9596, 0.4637, 0.9601], ["O", 0.7529, 0.7554, 0.7127], ["Y", 0.0473, 0.6939, 0.6814], ["O", 0.635, 0.8263, 0.6537], ["O", 0.9941, 0.2111, 0.8299], ["Ge", 0.8955, 0.2856, 0.8172], ["O", 0.1359, 0.3192, 0.6526], ["O", 0.5716, 0.1998, 0.9048], ["O", 0.8524, 0.1615, 0.9597], ["O", 0.6656, 0.3466, 0.9622], ["Y", 0.5171, 0.3341, 0.8783], ["O", 0.0115, 0.1393, 0.8931], ["O", 0.8533, 0.9231, 0.8396], ["Y", 0.595, 0.0597, 0.7462], ["O", 0.8319, 0.6553, 0.9609], ["O", 0.7943, 0.1436, 0.6549], ["Y", 0.5115, 0.843, 0.9313]]}, "definitions": "The barrier for holes is the channel's valence edge less the insulator's, and that for electrons is the insulator's conduction edge less the channel's. By our own rule, the glass's valence edge passes over one filled level for every 20 anions, which in oxides usually puts it 0.2 to 0.7 eV under the highest, and with nitrogen can put it further. Its conduction edge passes over up to as many empty levels that are spread over fewer than ten atoms.", "run_times": ["r²SCAN and HSE06 on the channel's crystal (4 atoms): 11 s on 16 vCPUs (Intel Xeon).", "melt, quench and vibrations of the glass with PET-MAD, 6 runs (102 atoms): 1,871 to 2,414 s each on 4 vCPUs (AMD EPYC).", "r²SCAN relaxation of the glass in the DFT code, 6 runs (102 atoms): 98 to 624 s each on 16 vCPUs (AMD EPYC, Intel Xeon).", "levels of the glass in the DFT code, once with HSE06 and twice with dielectric-dependent PBE0, 6 runs (102 atoms): 243 to 531 s each on 16 vCPUs (AMD EPYC, Intel Xeon).", "melt and quench of the insulator on the channel with PET-MAD, 10 runs (279 atoms): 704 to 1,268 s each on 16 vCPUs (AMD EPYC, Intel Xeon).", "r²SCAN relaxation of the stack in the DFT code, 10 runs (369 atoms): 360 to 1,029 s each on 16 vCPUs (Intel Xeon)."]}